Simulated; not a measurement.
{"formula": "Pd2CuAl", "space_group": "P4/mmm", "property": "Bader charges", "method": {"name": "r²SCAN, with Bader's analysis of the density", "program": "our DFT code", "known_error": "In our tests on over 100 crystals, our DFT code's and VASP's mean charges of an element differed by 0.01 e in the median, and by about 0.3 e at most, in perchlorates, where our DFT code's match a calculation with all the electrons."}, "notes": ["A Bader charge is not an oxidation state: in a salt it's usually smaller, and in an alloy it also counts how the atoms share the space.", "Our own script averages the atoms' charges, and gives any maximum of the density on a bond between two like atoms of a non-metal or metalloid to those atoms.", "Electrons between the atoms, as in an electride, count as an atom's unless the density has a maximum there."], "caution": "The crystal's structure or ground state is in some doubt; see the notes after the results.", "structure": {"cell": {"a": 3.977, "c": 3.433}, "sites": [["Pd", "2e", 0, 0.5, 0.5], ["Cu", "1a", 0, 0, 0], ["Al", "1c", 0.5, 0.5, 0]], "relaxed_in": "r²SCAN", "starting_structure": "a calculated one from the Open Quantum Materials Database"}, "values": {"mean_charges_e": {"Pd": -0.95, "Cu": 0.09, "Al": 1.82}, "mean_basin_volumes_Å3": {"Pd": 18.1, "Cu": 11.5, "Al": 6.6}}, "ground_state": {"method": "r²SCAN", "program": "our DFT code", "energy_above_hull_meV_per_atom": 18, "magnetic_order": "none"}, "notes_on_the_results": {"notes": ["The remaining notes are on the crystal's structure and ground state.", "The crystal lies 18 meV per atom above another structure of this formula, one from OQMD in space group I4/mmm."]}, "run_times": {"this_property": ["Our DFT code, r²SCAN single point with Bader charges (4 atoms, 3,744 k-points): 38 s on 4 vCPUs (Intel Xeon)."]}}